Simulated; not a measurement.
{"formula": "BaAu2SnSi", "space_group": "P4/nmm", "property": "Bader charges", "method": {"name": "r²SCAN, with Bader's analysis of the density", "program": "our DFT code", "known_error": "In our tests on over 100 crystals, our DFT code's and VASP's mean charges of an element differed by 0.01 e in the median, and by about 0.3 e at most, in perchlorates, where our DFT code's match a calculation with all the electrons."}, "notes": ["Sites are numbered by element in the order of the structure's list, and are given only where an element's atoms differ by 0.05 e or more.", "A Bader charge is not an oxidation state: in a salt it's usually smaller, and in an alloy it also counts how the atoms share the space.", "Our own script averages the atoms' charges, and gives any maximum of the density on a bond between two like atoms of a non-metal or metalloid to those atoms.", "Electrons between the atoms, as in an electride, count as an atom's unless the density has a maximum there.", "The values leave out spin–orbit coupling."], "values": {"mean_charges_e": {"Ba": 1.31, "Au": -0.93, "Sn": 0.17, "Si": 0.37}, "charges_of_unlike_sites_e": {"Au1": -0.79, "Au2": -1.06}, "mean_basin_volumes_Å3": {"Ba": 24.9, "Au": 25.8, "Sn": 24.8, "Si": 16.6}}, "structure": {"origin_choice": 2, "cell": {"a": 4.624, "c": 11.034}, "sites": [["Ba", "2c", 0.25, 0.25, 0.2342], ["Au", "2a", 0.75, 0.25, 0], ["Au", "2c", 0.25, 0.25, 0.661], ["Sn", "2b", 0.75, 0.25, 0.5], ["Si", "2c", 0.25, 0.25, 0.8864]], "relaxed_in": "r²SCAN", "starting_structure": "a calculated one from the Open Quantum Materials Database"}, "ground_state": {"method": "r²SCAN", "program": "our DFT code", "energy_above_hull_meV_per_atom": 21, "magnetic_order": "none"}, "run_times": {"this_property": ["Our DFT code, r²SCAN single point with Bader charges (10 atoms, 384 k-points): 31 s on 4 vCPUs (AMD EPYC)."]}}